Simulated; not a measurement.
{"property": "XPS core-level shifts at a defect", "host": "litharge-type SnO", "formula": "SnO", "space_group": "P4/nmm", "defect": "N on a site of O next to a vacancy of O", "symbol": "N_O–v_O(-1)", "charge": -1, "series": ["Core-level shifts of N in litharge-type SnO", "Core-level shifts of the host's atoms around a guest on a site of O next to a vacancy of O in litharge-type SnO"], "method": "Every value is calculated by DFT, and not measured, in the plane-wave PAW program VASP 6.6.1. The cell has 120 sites, on a lattice from r²SCAN in our DFT code, with one mean-value k-point, a cutoff of 410 eV and the PAW files N, O and Sn_d. The start is the lowest state of this charge in an earlier search of many sites, shapes and spins, in r²SCAN and HSE06. Its relaxation is in the meta-GGA r²SCAN, as a closed shell. That state's bonds, charges and core levels are used to choose at most three atoms, within 5.5 Å of the defect. On that structure, r²SCAN, the screened hybrid HSE06 and the GGA PBEsol give each one's binding energy as the difference of two total energies (ΔSCF), without and with a whole core hole. Its electron leaves the cell, the valence electrons relax, and the atoms and the other core electrons are held. The hole has no spin, and there is no spin–orbit coupling. Such an energy holds a constant of the PAW file, so only its shift is given, from a reference in the same supercell. Our own code aligns each cell with the perfect one by its far atoms' core levels, and takes out the potential of a charged defect's images, as Kumagai and Oba's point charges (Phys. Rev. B 89, 195205) in the crystal's calculated static permittivity. Bader charges are from critic2, with the smooth valence density summed in the whole density's basins, so they can differ from all-electron ones. The warm-ups start from neutral atoms' density, which in a charged cell draws a harmless warning from VASP's mixer (BRMIX).", "definitions": "A positive shift is to a higher binding energy. It's that between two peaks of one sample, with one Fermi level, in the limit of few defects. A defect that moves the Fermi level also moves all the peaks together, which isn't counted. A charged defect's own potential is counted, with no screening by free carriers or by a nearby defect of the other sign. The initial-state part is from the Kohn–Sham core level in the ground state, and the screening part is the rest, which is negative where the electrons screen the hole better than at the reference. The final state is the one that an SCF with a closed shell reached, and there are no satellites, widths or intensities. Few atoms lie beside a dilute defect, so a shift doesn't show that its peak could be seen. A small v is a vacancy.", "lab_check": "This method missed its lab check, whose mark was a mean miss of 25%. On 36 shifts of a host's atom with one or two known bonds changed, r²SCAN's mean miss was 0.63 eV, or 56% of the measured shifts' mean size (59% in HSE06 and 52% in PBEsol). Of the 34 that were measured at 0.3 eV or more, it gave 33 the right sign and 1 almost no shift, but it gave the smaller shift of Si–H in silicon the wrong sign. All are lines of O, C, Si, Ge or As, so no metal's line was checked, and none was measured at a lone defect in a bulk crystal. They are of the same bond at a surface, at an interface or in a film, where its strain, screening and charge differ. Our shift was too large in 13 of the 14 where our defect was charged (mostly O–H), and too small in 15 of the 22 where it was neutral. On 6 shifts between two forms of a guest, mostly in heavily doped or implanted samples, r²SCAN's mean miss was 2.55 eV (89%), with every sign right. Most of that miss is from two shifts in SiO₂ between forms of opposite charge, which it made about 2.5 times too large.", "known_error": "In our tests in r²SCAN, a cell about twice as large moved 35 shifts at 16 charged defects by a mean 0.02 eV (1.5% of their mean size) and at most 0.08, and 12 shifts at 6 neutral ones by a mean 0.04 eV (6%) and at most 0.15, at a deep defect in silicon. A cutoff of 600 eV with harder PAW files for the light elements moved 20 shifts by a mean 0.01 eV (0.7%). Like atoms' core levels in the perfect cells differ by up to 0.04 eV, and mostly by under 0.01, so a shift of under 0.1 eV means little. Searching 61 defects again, with three times the random moves, found a lower state at 7 of their 183 stable charges (4%).", "lines": [{"line": "N 1s", "atom": "N1", "which": "the defect's own N", "neighbours_in_r²SCAN": "4 Sn at 2.15 to 2.20 Å and 3 O at 2.77 to 2.78 Å", "Bader_charge_in_r²SCAN_e": -1.57, "against": "the line of N_O(-1) in the same crystal", "shift_eV": {"r²SCAN": 0.12, "HSE06": 0.12, "PBEsol": 0.12}, "agreement_between_methods": "The three methods agree on the sign. They span 0.00 eV, or 0% of their mean size.", "parts_in_r²SCAN_eV": {"initial_state": 0.24, "screening": -0.12}, "alignment_and_images_included_in_r²SCAN_eV": -0.02, "reference_sites_in_r²SCAN": [{"neighbours": "4 Sn at 2.17 Å and 4 O at 2.77 to 2.78 Å", "Bader_charge_e": -1.58}]}, {"line": "Sn 3d", "atom": "Sn5", "which": "the Sn whose bonds the defect changes most, or one of several such, which is on or near a site of its own, 2.2 Å from the nearest part of the defect", "neighbours_in_r²SCAN": "1 N at 2.15 Å and 2 O at 2.27 to 2.32 Å", "Bader_charge_in_r²SCAN_e": 0.99, "against": "the line of Sn in the perfect crystal", "shift_eV": {"r²SCAN": -0.83, "HSE06": -0.83, "PBEsol": -0.75}, "agreement_between_methods": "The three methods agree on the sign. They span 0.08 eV, or 10% of their mean size.", "parts_in_r²SCAN_eV": {"initial_state": -0.35, "screening": -0.48}, "alignment_and_images_included_in_r²SCAN_eV": -0.18, "reference_sites_in_r²SCAN": [{"neighbours": "4 O at 2.23 Å", "Bader_charge_e": 1.32}]}, {"line": "O 1s", "atom": "O12", "which": "of the O at and around the defect, the one with the largest initial-state shift, which is on or near a site of its own, 2.8 Å from the nearest part of the defect", "neighbours_in_r²SCAN": "4 Sn at 2.17 to 2.32 Å and 1 N at 2.78 Å", "Bader_charge_in_r²SCAN_e": -1.32, "against": "the line of O in the perfect crystal", "shift_eV": {"r²SCAN": -0.32, "HSE06": -0.32, "PBEsol": -0.3}, "agreement_between_methods": "The three methods agree on the sign. They span 0.02 eV, or 6% of their mean size.", "parts_in_r²SCAN_eV": {"initial_state": -0.29, "screening": -0.03}, "alignment_and_images_included_in_r²SCAN_eV": -0.18, "reference_sites_in_r²SCAN": [{"neighbours": "4 Sn at 2.23 Å", "Bader_charge_e": -1.32}]}], "structure_in_r²SCAN": {"shape": "One N lies on a 4-fold site of O, with 4 Sn at 2.15 to 2.20 Å and 3 O at 2.77 to 2.78 Å. A 4-fold site of O is empty, 2.58 Å from the N.", "largest_force_eV_per_Å": 0.02, "triplet_above_the_closed_shell_at_this_structure_and_k_point_eV": 0.85, "nearest_and_most_shifted_atoms": {"columns": "atom, x, y and z (Å from the defect's middle), Bader charge (e), and initial-state shift (eV; N 1s, O 1s and Sn 3d) from its own site in the perfect crystal, or for one of the defect's own atoms from its reference", "rows": ["N1 -0.910 -0.914 0.006 -1.57 +0.24", "Sn2 2.701 0.943 -1.129 +0.86 -0.24", "Sn3 0.966 2.695 1.136 +0.90 -0.22", "Sn4 -0.938 0.883 -1.179 +1.03 -0.34", "Sn5 0.912 -0.923 1.154 +0.99 -0.35", "Sn6 -0.937 -2.797 -1.133 +1.25 -0.37", "Sn7 -2.806 -0.930 1.122 +1.25 -0.35", "O8 -0.959 2.753 0.044 -1.32 -0.13", "O9 2.820 -1.012 -0.068 -1.31 -0.15", "O10 -2.945 0.966 -0.093 -1.32 -0.27", "O11 -2.895 -2.855 -0.008 -1.32 -0.28", "O12 0.981 -2.954 0.041 -1.32 -0.29", "O13 2.890 2.906 -0.006 -1.31 -0.13", "O14 4.695 0.927 -0.002 -1.32 -0.20", "O15 0.913 4.702 0.014 -1.32 -0.19", "O16 -1.003 -4.774 0.023 -1.32 -0.25", "O17 -4.822 -0.966 -0.041 -1.32 -0.25"]}, "references": {"N_O(-1)": "One N lies on a 4-fold site of O, with 4 Sn at 2.17 Å and 4 O at 2.77 to 2.78 Å."}, "primitive_cell_Å": ["3.8079 0.0000 0.0000", "0.0000 3.8079 0.0000", "0.0000 0.0000 4.9387"], "supercell_matrix": [[-1, -2, 2], [2, 1, 2], [-2, 3, 0]], "nearest_image_Å": 13}, "run_times": ["r²SCAN relaxation in VASP, with core levels and a triplet's single point, 2 runs (119 to 120 atoms): 711 to 872 s each on 16 vCPUs (AMD EPYC).", "r²SCAN relaxation of the perfect cell in VASP, with core levels (120 atoms): 358 s on 16 vCPUs (Intel Xeon).", "r²SCAN single point in VASP, and its Bader charges in critic2, 3 runs (119 to 120 atoms): 257 to 399 s each on 16 vCPUs (AMD EPYC).", "r²SCAN single points without a core hole and with each, in VASP, from a semilocal warm-up, 4 runs (119 to 120 atoms): 776 to 2,381 s each on 16 vCPUs (AMD EPYC, Intel Xeon).", "HSE06 single point without a core hole, in VASP, from a semilocal warm-up, 3 runs (119 to 120 atoms): 1,122 to 1,603 s each on 16 vCPUs (AMD EPYC).", "HSE06 single point with a core hole, in VASP, from a semilocal warm-up, 6 runs (119 to 120 atoms): 1,177 to 1,818 s each on 16 vCPUs (AMD EPYC, Intel Xeon).", "PBEsol single points without a core hole and with each, in VASP, from a semilocal warm-up, 4 runs (119 to 120 atoms): 269 to 1,658 s each on 16 vCPUs (AMD EPYC, Intel Xeon).", "PBEsol single point without a core hole, in VASP, from a semilocal warm-up (120 atoms): 191 s on 16 vCPUs (AMD EPYC)."]}